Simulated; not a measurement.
{"material": "CoAl(110) on Sc-ended ScB₂(11−21) (aluminium diboride structure)", "family": "metal films on borides", "design": {"metal": "CoAl(110)", "substrate": "ScB2(11-21):Sc"}, "interface": "CoAl(110) on Sc-ended ScB₂(11−21) (aluminium diboride structure)", "metal_structure": "caesium chloride", "model": "A clean film on a clean face, at 0 K. It is strained to a common cell with at least six of its atoms to a layer, and never to a smaller one or a multiple of that, even where the two lattices match, so it usually meets the face at many different sites. The work of adhesion is the work to part them, or twice the metal's surface energy if that is less. The contact angle follows from it by the Young–Dupré equation.", "method": "r²SCAN+rVV10 with PAW at 450 eV, in the DFT code. The learned potential PET-MAD searched for the face's reconstruction and the film's placing, and DFT relaxed the lowest that it found, with the ceramic's lower half held and the film's outer layers rigid. There is no dipole correction. Each material's crystal and surface energy, and an insulator's band edges, were calculated once beforehand, and aren't among this design's timed runs.", "check_against_measurements": {"summary": "The work of adhesion was compared with published wetting, mostly read at second hand (Samsonov 1973, Passerone 2006 and 2007, and others). Nearly all is of liquid drops, whose works were divided by 0.78, the median ratio of the liquids' measured tensions to the calculated surface energies. On 18 pairs, changes were 1.21 J/m² off, against 1.36 for predicting none. All 18 were calculated to wet fully, though 13 were measured at over 90°, perhaps on oxidised faces. Each value is then twice the metal's surface energy, whatever the substrate. With one disputed pair, Cu on TiB₂, the method is no better than predicting no change. The height is unchecked. Those pairs are all on TiB₂, ZrB₂ and HfB₂, so the other borides are unchecked, as are films of Sb, Bi and compounds.", "properties": {"work of adhesion": {"bar": "missed, with an error in a change of 1.21 J/m² where at most 0.45 was allowed, and 55% of signs right where 80% were needed", "least_change_taken_as_resolved": "1.3 J/m²"}}}, "known_limit": "The work to part is the strained film's, while the metal's surface energy is the unstrained one. The contact angle, the cap on the work of adhesion and any interface energy therefore mix the two, and may be biased where the strain changes the film's area by over 5%, as it does in this cell. The size of that bias wasn't calculated.", "warnings": ["This face's ending names its highest atoms, or an ionic crystal's highest cation, which needn't make up its whole outer plane.", "The film is perfectly ordered, and none of its elements is let gather at a face. Its contact angle is only formal."], "work_of_adhesion_J_per_m2": 2.36, "work_to_part_J_per_m2": 2.36, "work_to_part_before_sides_relax_J_per_m2": 3.84, "work_to_part_by_PET_MAD_J_per_m2": 1.98, "given_back_as_sides_relax_J_per_m2": {"film": 1.35, "ceramic": 0.13}, "contact_angle_degrees": 97, "metal_surface_energy_J_per_m2": 2.67, "ceramic_surface_energy_mean_of_both_faces_J_per_m2": 3.21, "first_layer_above_highest_ceramic_atom_angstrom": 1.85, "first_layer_to_nearest_ceramic_atom": {"Al–B": {"least_angstrom": 2.36, "mean_angstrom": 3.02, "film_atoms": 6, "film_atoms_near_the_least": 2, "near_means_within_angstrom": 0.35}, "Al–Sc": {"least_angstrom": 2.49, "mean_angstrom": 2.78, "film_atoms": 6, "film_atoms_near_the_least": 3, "near_means_within_angstrom": 0.35}, "Co–B": {"least_angstrom": 2.0, "mean_angstrom": 2.79, "film_atoms": 6, "film_atoms_near_the_least": 2, "near_means_within_angstrom": 0.35}, "Co–Sc": {"least_angstrom": 2.3, "mean_angstrom": 2.61, "film_atoms": 6, "film_atoms_near_the_least": 2, "near_means_within_angstrom": 0.35}}, "in_the_top_angstrom_of_a_cell_of_the_bare_face": "1 Sc and 2 B", "area_angstrom2": 62.8, "film_principal_strains": [-0.0333, -0.0351], "angle_as_laid_between_film_shortest_in_plane_bond_and_face_shortest_repeat_degrees": 0.0, "k_mesh": [5, 2, 1], "crystals": ["ScB₂ is indexed in P6/mmm, with a = 3.139 Å, c = 3.518 Å, as DFT relaxed it. It started from the Crystallography Open Database's entry 1510831, which PET-MAD relaxed first.", "CoAl is indexed in Pm-3m, with a = 2.818 Å, as DFT relaxed it. It started from the Materials Project's entry mp-284, which PET-MAD relaxed first."], "structure_relaxed_by_PET_MAD": {"cell_angstrom": [[4.715, 0.0, 0.0], [0.023, 13.328, 0.0], [0.0, 0.0, 26.665]], "elements": ["B", "B", "B", "B", "B", "B", "Sc", "Sc", "Sc", "B", "B", "B", "B", "B", "B", "Sc", "Sc", "Sc", "B", "B", "B", "B", "B", "B", "Sc", "Sc", "Sc", "B", "B", "B", "B", "B", "B", "Sc", "Sc", "Sc", "B", "B", "B", "B", "B", "B", "Sc", "Sc", "Sc", "B", "B", "B", "B", "B", "B", "Sc", "Sc", "Sc", "Al", "Al", "Al", "Al", "Al", "Al", "Co", "Co", "Co", "Co", "Co", "Co", "Al", "Al", "Al", "Al", "Al", "Al", "Co", "Co", "Co", "Co", "Co", "Co", "Al", "Al", "Al", "Al", "Al", "Al", "Co", "Co", "Co", "Co", "Co", "Co", "Al", "Al", "Al", "Al", "Al", "Al", "Co", "Co", "Co", "Co", "Co", "Co"], "positions_angstrom": [[3.6, 0.154, 5.5], [0.465, 4.597, 5.5], [2.044, 9.039, 5.5], [1.35, 3.343, 5.5], [2.93, 7.785, 5.5], [4.509, 12.228, 5.5], [1.134, 0.801, 5.827], [2.713, 5.244, 5.827], [4.293, 9.686, 5.827], [2.354, 2.756, 6.68], [3.934, 7.199, 6.68], [0.798, 11.642, 6.68], [3.385, 1.297, 6.68], [0.249, 5.739, 6.68], [1.829, 10.182, 6.68], [4.678, 3.302, 7.423], [1.542, 7.745, 7.423], [3.122, 12.187, 7.423], [4.462, 0.918, 8.109], [1.327, 5.36, 8.109], [2.906, 9.803, 8.109], [2.359, 3.898, 8.108], [3.938, 8.341, 8.108], [0.803, 12.783, 8.108], [2.09, 1.475, 8.812], [3.67, 5.918, 8.812], [0.534, 10.36, 8.812], [3.408, 3.501, 9.561], [0.265, 7.941, 9.546], [1.831, 12.384, 9.546], [4.441, 2.037, 9.543], [1.308, 6.472, 9.55], [2.868, 10.914, 9.55], [1.058, 4.07, 10.243], [2.616, 8.509, 10.228], [4.17, 12.944, 10.254], [0.774, 1.673, 10.949], [2.372, 6.107, 10.969], [3.883, 10.534, 10.98], [1.794, 0.176, 10.96], [3.418, 4.593, 10.996], [0.246, 9.03, 10.978], [3.12, 2.205, 11.809], [4.704, 6.627, 11.754], [1.492, 11.056, 11.804], [4.536, 4.186, 12.393], [1.321, 8.617, 12.327], [2.813, 13.029, 12.348], [0.756, 2.791, 12.303], [2.309, 7.258, 12.294], [3.78, 11.667, 12.346], [0.424, 0.369, 12.948], [2.17, 4.869, 13.044], [3.697, 9.218, 12.989], [6.157, 7.424, 14.458], [3.077, 9.794, 15.359], [4.84, 11.835, 14.976], [6.341, 14.105, 15.25], [3.046, 16.304, 15.077], [4.631, 18.522, 14.899], [3.783, 7.446, 15.085], [5.499, 9.614, 14.997], [7.274, 11.993, 14.147], [3.965, 14.088, 15.137], [5.366, 16.24, 14.279], [6.999, 18.595, 15.336], [3.113, 6.365, 17.172], [4.706, 8.53, 17.071], [6.261, 10.796, 17.129], [3.113, 12.955, 17.077], [4.699, 15.239, 17.087], [6.214, 17.398, 17.14], [7.035, 8.559, 17.185], [3.954, 10.79, 17.218], [5.452, 13.006, 17.206], [7.072, 15.199, 17.226], [3.87, 17.439, 17.149], [5.453, 6.32, 17.133], [6.249, 7.444, 19.173], [3.11, 9.665, 19.173], [4.685, 11.886, 19.173], [6.261, 14.108, 19.173], [3.122, 16.329, 19.173], [4.697, 18.55, 19.173], [3.892, 7.444, 19.173], [5.467, 9.665, 19.173], [7.043, 11.886, 19.173], [3.904, 14.108, 19.173], [5.479, 16.329, 19.173], [7.054, 18.55, 19.173], [3.104, 6.333, 21.165], [4.68, 8.554, 21.165], [6.255, 10.776, 21.165], [3.116, 12.997, 21.165], [4.691, 15.218, 21.165], [6.267, 17.439, 21.165], [7.037, 8.554, 21.165], [3.898, 10.776, 21.165], [5.473, 12.997, 21.165], [7.049, 15.218, 21.165], [3.909, 17.44, 21.165], [5.462, 6.333, 21.165]]}, "structure_relaxed_by_DFT": {"cell_angstrom": [[4.715, 0.0, 0.0], [0.023, 13.328, 0.0], [0.0, 0.0, 26.665]], "elements": ["B", "B", "B", "B", "B", "B", "Sc", "Sc", "Sc", "B", "B", "B", "B", "B", "B", "Sc", "Sc", "Sc", "B", "B", "B", "B", "B", "B", "Sc", "Sc", "Sc", "B", "B", "B", "B", "B", "B", "Sc", "Sc", "Sc", "B", "B", "B", "B", "B", "B", "Sc", "Sc", "Sc", "B", "B", "B", "B", "B", "B", "Sc", "Sc", "Sc", "Al", "Al", "Al", "Al", "Al", "Al", "Co", "Co", "Co", "Co", "Co", "Co", "Al", "Al", "Al", "Al", "Al", "Al", "Co", "Co", "Co", "Co", "Co", "Co", "Al", "Al", "Al", "Al", "Al", "Al", "Co", "Co", "Co", "Co", "Co", "Co", "Al", "Al", "Al", "Al", "Al", "Al", "Co", "Co", "Co", "Co", "Co", "Co"], "positions_angstrom": [[3.6, 0.154, 5.5], [0.465, 4.597, 5.5], [2.044, 9.039, 5.5], [1.35, 3.343, 5.5], [2.93, 7.785, 5.5], [4.509, 12.228, 5.5], [1.134, 0.801, 5.827], [2.713, 5.244, 5.827], [4.293, 9.686, 5.827], [2.354, 2.756, 6.68], [3.934, 7.199, 6.68], [0.798, 11.642, 6.68], [3.385, 1.297, 6.68], [0.249, 5.739, 6.68], [1.829, 10.182, 6.68], [4.678, 3.302, 7.423], [1.542, 7.745, 7.423], [3.122, 12.187, 7.423], [4.462, 0.918, 8.109], [1.327, 5.36, 8.109], [2.906, 9.803, 8.109], [2.359, 3.898, 8.108], [3.938, 8.341, 8.108], [0.803, 12.783, 8.108], [2.09, 1.475, 8.812], [3.67, 5.918, 8.812], [0.534, 10.36, 8.812], [3.396, 3.502, 9.542], [0.255, 7.941, 9.535], [1.829, 12.386, 9.529], [4.43, 2.033, 9.531], [1.302, 6.467, 9.533], [2.87, 10.909, 9.53], [1.046, 4.064, 10.238], [2.608, 8.51, 10.232], [4.167, 12.943, 10.253], [0.76, 1.662, 10.945], [2.36, 6.104, 10.962], [3.887, 10.522, 10.966], [1.781, 0.174, 10.957], [3.405, 4.607, 10.982], [0.233, 9.033, 10.972], [3.109, 2.209, 11.82], [4.693, 6.635, 11.756], [1.509, 11.058, 11.791], [4.533, 4.219, 12.351], [1.3, 8.634, 12.354], [2.816, 13.022, 12.313], [0.747, 2.79, 12.282], [2.297, 7.252, 12.278], [3.791, 11.663, 12.305], [0.447, 0.359, 12.932], [2.157, 4.852, 13.03], [3.679, 9.227, 12.96], [6.192, 7.42, 14.488], [3.113, 9.799, 15.319], [4.905, 11.854, 14.98], [6.399, 14.112, 15.21], [3.093, 16.305, 15.042], [4.671, 18.518, 14.833], [3.806, 7.456, 15.014], [5.544, 9.629, 14.802], [7.326, 11.994, 14.163], [4.022, 14.101, 15.094], [5.454, 16.206, 14.276], [7.05, 18.606, 15.281], [3.164, 6.375, 17.125], [4.749, 8.554, 16.997], [6.308, 10.798, 17.084], [3.16, 12.976, 17.035], [4.75, 15.247, 17.045], [6.264, 17.416, 17.093], [7.072, 8.561, 17.11], [3.998, 10.808, 17.138], [5.5, 13.01, 17.145], [7.12, 15.217, 17.162], [3.922, 17.454, 17.064], [5.498, 6.343, 17.038], [6.292, 7.458, 19.119], [3.152, 9.679, 19.119], [4.728, 11.9, 19.119], [6.303, 14.122, 19.119], [3.164, 16.343, 19.119], [4.739, 18.564, 19.119], [3.934, 7.458, 19.119], [5.51, 9.679, 19.119], [7.085, 11.9, 19.119], [3.946, 14.122, 19.119], [5.521, 16.343, 19.119], [7.097, 18.564, 19.119], [3.146, 6.347, 21.112], [4.722, 8.568, 21.112], [6.297, 10.79, 21.112], [3.158, 13.011, 21.112], [4.734, 15.232, 21.112], [6.309, 17.454, 21.112], [7.079, 8.568, 21.112], [3.94, 10.79, 21.112], [5.516, 13.011, 21.112], [7.091, 15.232, 21.112], [3.952, 17.454, 21.112], [5.504, 6.347, 21.112]]}, "run_times": ["search of a film's placings with PET-MAD (102 atoms): 73 s on 16 vCPUs (AMD EPYC).", "r²SCAN+rVV10 relaxation of a slab, 5 runs (48 to 102 atoms): 86 to 829 s each on 16 vCPUs (Intel Xeon)."]}